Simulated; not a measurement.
{"material": "amorphous In₅₄Zn₃₉Ga₇ oxide", "family": "amorphous oxide semiconductors", "design": {"base": "In", "second": "Zn", "second_percent": 39, "third": "Ga", "third_percent": 7, "fourth": null, "fourth_percent": 0}, "nominal_atomic_percent": {"Ga": 3.04, "In": 23.43, "O": 56.62, "Zn": 16.92}, "method": "The learned potential PET-MAD-S 1.6 cooled 6 melts of about 98 atoms (starting temperature 2900 to 3500 K) at 64 to 200 K/ps, with its pressure corrected to DFT's, to 45% of their starting temperature, and then to 300 K in a few ps. r²SCAN+rVV10 then relaxed each glass's atoms and volume at 0 K. Springs kept the hot anions from pairing. So fast a quench leaves more disorder than a real glass has, and the composition may really crystallise or unmix. VASP then calculated the cells in r²SCAN+rVV10 at one k-point, without spin. A cell counts as relaxed if no force is over 0.15 eV/Å. A learned potential proposes how the ions follow a strain or a field, and directions in which it slides are pinned. That can leave one cell's modulus a fifth too high. The moduli are Voigt's averages, an upper bound. Neighbours are counted within 1.32 times the cation's usual distance to its three nearest anions, and their means are over the cations. The mean bond length averages each kind of bond's median. The formation energy is from the elements' crystals and molecules, whose runs had their own cutoff and k-meshes, with no correction. The electrons' responses are plain r²SCAN's. ε∞ is from our DFT code, by perturbation theory on a 3×3×3 mesh, with the cells as VASP had relaxed them. The ions' part of κ is VASP's, with Born charges from a finite field at one k-point. The spectrum is VASP's, of independent electrons on a 3×3×3 mesh, with the empty bands raised by HSE06's shift. Tauc's line is fitted where α is 30,000 to 200,000 per cm, and no gap is given where it ends well below the cells' lowest transitions. The index is at 633 nm, from our DFT code's ε∞, with that spectrum's dispersion.", "check_against_measurements": {"summary": "Against measurements on dense films and bulk glasses of oxides and oxynitrides, this method's mean error, and its root-mean-square error in a change, were: density 1% low and 5% (45 cases); Young's modulus 18% low and 21% (29 cases); index 1% high and 3% (34 cases); dielectric constant κ 3% low and 37% (76 cases); Tauc gap 13% low and 23% (31 cases, and 1 with no value). Over amorphous materials of all sorts, they were 1% high and 2% for 50 bond lengths, and 1% high and 13% for 53 coordination numbers. No formation energy or thermal conductivity was compared. Those cases had ε∞ from VASP's finite field at one k-point, so the index and κ with our DFT code's ε∞ haven't been compared with measurements.", "properties": {"density": {"bar": "met", "least_change_taken_as_resolved": "12%"}, "Young's modulus": {"bar": "missed, with an error in a change of 21% (23% among films), against a bar of 11% and 64% for predicting no change", "least_change_taken_as_resolved": "26%"}, "refractive index": {"bar": "missed, with an error in a change of 4.1% among films, against a bar of 3.5% and 19% for predicting no change", "least_change_taken_as_resolved": "7%"}, "dielectric constant κ": {"bar": "missed, with an error in a change of 37% (45% among films), against a bar of 15% and 90% for predicting no change", "least_change_taken_as_resolved": "57%"}, "mean bond length": {"bar": "missed, with an error in a change of 2.7% among films, against a bar of 2% and 22% for predicting no change", "least_change_taken_as_resolved": "4%"}, "mean coordination number": {"bar": "missed, with an error in a change of 13% (15% among films), against a bar of 10% and 69% for predicting no change", "least_change_taken_as_resolved": "17%"}}}, "density_g_per_cm3": {"mean": 6.347, "standard_error": 0.038, "cells": 6}, "youngs_modulus_gpa": {"mean": 100.466, "standard_error": 2.504, "cells": 6}, "refractive_index": {"mean": 2.194, "standard_error": 0.006, "cells": 4}, "static_dielectric_constant": {"mean": 15.7, "standard_error": 0.626, "cells": 4}, "mean_coordination": {"mean": 4.961, "standard_error": 0.056, "cells": 6}, "mean_bond_length_angstrom": {"mean": 2.085, "standard_error": 0.007, "cells": 6}, "formation_energy_ev_per_atom": {"mean": -1.705, "standard_error": 0.005, "cells": 6}, "reuss_lower_bound_on_youngs_modulus_gpa": 94.598, "neighbours": {"Ga": {"O": {"number": 4.167, "median_distance_angstrom": 1.867}}, "In": {"O": {"number": 5.5, "median_distance_angstrom": 2.152}}, "O": {"Ga": {"number": 0.225, "median_distance_angstrom": 1.867}, "In": {"number": 2.272, "median_distance_angstrom": 2.152}, "Zn": {"number": 1.305, "median_distance_angstrom": 2.006}}, "Zn": {"O": {"number": 4.36, "median_distance_angstrom": 2.006}}}, "notes_on_the_results": {"remarks": ["1 of the 6 melts showed Bragg peaks at first, and ended amorphous only when cooled again, faster.", "HSE06's highest filled and lowest empty levels at Γ, which may be a defect's, lie 2.13, 2.04, 1.95, 2.12 eV apart in the cells. It puts the six levels on each side of the gap 1.17 eV further apart, on average, than r²SCAN does.", "No Tauc gap is given, since the fitted line ends below the cells' lowest transitions.", "The cells' own indices are 2.195, 2.191, 2.209, 2.180, and those cells' mean density is 6.361 g/cm³.", "These cells' mean spectrum absorbs at the index's wavelength (α is about 2,000 cm⁻¹), so that figure is the real part."]}, "run_times": ["r²SCAN response to a field in our DFT code, 4 runs (97 to 99 atoms): 28 to 31 s each on one H100."]}